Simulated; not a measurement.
{"formula": "TiSn2O4", "space_group": "P4_2/mbc", "property": "point defect", "of": {"defect": "Al on Ti's site"}, "method": {"name": "r²SCAN supercell at one k-point, searched from several starting structures in PBEsol, relaxed in VASP, given its energies by single points in our DFT code, corrected for its size, and set against HSE06's band edges", "program": "VASP 6.6.1 for the supercells' structures, with our DFT code for their energies, our DFT code for the band edges and the permittivity, and pydefect 0.10.1 for the correction", "known_error": "Twenty-four acceptors' levels were 0.26 eV from measured ones on average, and mostly too deep, and localised holes were up to 0.8 eV too deep; formation energies were 0.5 eV off for Schottky and Frenkel pairs, nearly all in halides, and a like calculation of neutral oxygen vacancies was 0.8 eV off. All those tests but the oxygen vacancies' had VASP's energies for the supercells, and not our DFT code's. The cells weren't relaxed again in our DFT code, which would usually change the energies only slightly."}, "notes": ["Charges from +1 to −1 were calculated, in a supercell of 56 atoms whose images lie 10.4 Å apart. There, at one mean-value k-point, away from Γ, VASP relaxed seven defect structures with PBEsol, and then, with r²SCAN, the best at each charge that the defect held. A relaxation stops, often at its first step in the second functional, once it is predicted to gain under 4 meV more in the first or 8 meV in the second, and that gain is counted. One that runs out of steps may have up to 50 meV left. The size correction (after Kumagai and Oba) uses a static permittivity of 22 to over 200 by axis.", "Only the nearest neighbours are listed, so longer bonds may be left out.", "The remaining notes are on the crystal's structure and ground state.", "The gap in r²SCAN is typically 20 to 30% too narrow, by our tests."], "caution": "Some of these results are doubtful; see the notes after them.", "structure": {"cell": {"a": 8.535, "c": 5.922}, "sites": [["Ti", "4d", 0, 0.5, 0.25], ["Sn", "8h", 0.148, 0.1633, 0], ["O", "8g", 0.3366, 0.8366, 0.25], ["O", "8h", 0.0979, 0.6191, 0]], "relaxed_in": "r²SCAN", "starting_structure": "a calculated one from the Materials Project"}, "values": {"host_band_gap_eV": 1.96, "stable_charges": [0, -1], "further_charges_may_be_stable": true, "transition_levels": [{"charges": "0/-1", "above_valence_band_eV": 0.27, "below_conduction_band_eV": 1.69}], "formation_energy_with_fermi_level_at_valence_band_top_eV": {"0": 1.21, "-1": 1.49}, "formation_energy_with_fermi_level_in_mid_gap_eV": 0.51, "growth_for_these_energies": {"favours_the_defect": "most", "chemical_potentials_from_elements_at_0_K_eV": {"Al": -4.07, "Ti": -4.37}, "in_equilibrium_with": ["the phases into which the crystal would decompose, in its place", "elemental Sn", "solid SnO₂ from the Materials Project", "solid Al₂O₃ from the Materials Project"]}, "unpaired_electrons": {"0": 1, "-1": 0}}, "ground_state": {"method": "r²SCAN", "program": "our DFT code", "energy_above_hull_meV_per_atom": 23, "magnetic_order": "none"}, "notes_on_the_results": {"notes": ["Aligned by the mean electrostatic potential, HSE06's valence-band top lies 0.26 eV below r²SCAN's, and its conduction-band bottom 0.51 eV above r²SCAN's, whose gap is 1.19 eV with the supercell's settings. These values leave out spin–orbit coupling, which hardly changes the ground state's gap. Unless it is said below, a deep level stays put while those edges move, so its depth changes by that edge's shift.", "The formation energies and levels are from single points in our DFT code with r²SCAN, at the same k-point, on the structures that VASP relaxed: the perfect cell's and the defect's at charges of +1 and −1, and also as the trapped hole distorts it. The elements' energies are our DFT code's too, as the chemical potentials are. The structures, the spins, the orbitals that decide which states count and the relaxation that follows a capture are VASP's. So are r²SCAN's own gap and band edges above.", "At the level (0/−1) the hole is localised on and around one Sn (one with 3 O neighbours). Its energy is taken from the orbital that it empties, in the distorted cell with that orbital filled, since r²SCAN would spread it out, and moves with the valence-band top from r²SCAN to HSE06. In our tests holes that spread this far over their neighbours came out 0.2 to 0.3 eV too deep in a cell of the usual size. So this acceptor may really be shallow. It isn't known whether the defect can turn positive, since no starting structure put a second hole into the first one's distortion.", "At a charge of −1, it has 6 O at 1.91 to 1.97 Å, where Ti had 6 O at 1.98 Å. At a charge of 0 the defect has the localised hole. 23% of its orbital is on one Sn, with 19% on another Sn and 7% on one O nearby. The first Sn's 3 bonds to O, of 2.08 to 2.24 Å, shorten by between 0.04 and 0.09 Å.", "These energies put the crystal 23 meV per atom above its competing phases of other formulas, which is within the functional's error, so it is taken as level with them, which narrows the chemical potentials' range or fixes them.", "The following capture's numbers are only for information, and aren't settled, since the carrier is loosely trapped, and in GaN such a one's emission came out 0.8 eV too low. At a charge of 0 the defect can capture an electron from the conduction-band bottom, which frees 1.69 eV. The atoms then move, by 2.8 amu^½ Å in mass-weighted distance, and give 0.49 eV to phonons, so the emission peaks at 1.20 eV. Of that relaxation, 0.23 eV is the correction for the cell's size, mostly for the ions' polarisation beyond it. The motion and its forces are only those within the cell. By the forces that set off that motion, the phonons' mean energy is 57 meV, and so the Huang–Rhys factor is 8.6. That makes the band 0.39 eV wide at half its height in the cold, and 0.44 eV at 300 K. The two states' parabolas cross 0.73 eV up, which is the classical barrier to capture without light. Any error in HSE06's gap passes into these energies.", "Whether the perfect crystal traps a hole as deeply isn't known.", "With the Fermi level at the valence-band top, the formation energy is 4.23 eV at a charge of +1. By these runs that charge is never stable, and in a larger cell the defect may not keep it.", "O₂ is taken as no richer than at 1000 K and 1 bar, and all else is at 0 K. With the Fermi level less than 0.47 eV below the conduction-band bottom its energy is below zero, so it would form until it had pushed the Fermi level back."]}, "run_times": {"this_property": ["Our DFT code, r²SCAN single point, 5 runs: from 16 s (28 atoms, 24 k-points) to 87 s (56 atoms, 1 k-point, charged cell) on 4 vCPUs (Intel Xeon), summing to 3.6 min.", "Our DFT code, HSE06 single point with band energies (28 atoms, 54 k-points, bands at 1 k-point): 4.2 min on 16 vCPUs (AMD EPYC).", "Our DFT code, r²SCAN single point with band energies, 2 runs (28 atoms, 54 k-points): 20 s (bands at 4 k-points) and 40 s (bands at 12 k-points) on 4 vCPUs.", "Our DFT code, r²SCAN DFPT Γ-point phonons, permittivity and Born charges with their ground state (28 atoms, 54 k-points, further k-points of its own for the field's response): 3.7 min on 16 vCPUs (AMD EPYC).", "Our DFT code, r²SCAN DFPT Γ-point phonons with their ground state (28 atoms, 192 k-points): 12 min on 16 vCPUs (Intel Xeon).", "pydefect, finite-size charge corrections, 11 runs: 2 to 3 s each on 4 vCPUs (AMD EPYC), summing to 29 s.", "Its runs, timed or not, include those on the perfect crystal, and any on an element, but not those behind its hull of competing phases."]}}